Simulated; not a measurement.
{"property": "adsorption energy", "adsorbate": "NF3", "adsorbate_name": "nitrogen trifluoride", "adsorbate_formula": "F3N", "surface": "bare Ru(0001)", "series": ["Adsorption of fluorinating gases on bare Ru(0001), changing the gas", "Adsorption of the compounds MF3 on bare Ru(0001), changing the central atom M", "Adsorption of NF3 on the close-packed faces of bare metals, changing the metal", "Adsorption of NF3 on the metals, nitrides and oxides that meet in selective deposition, changing the surface", "Adsorption of NF3 on Ru(0001), changing how the surface is ended"], "definition": "The energy of the slab with one adsorbate, less those of the relaxed clean slab and the free adsorbate, so that a negative one means binding. It has no zero-point, thermal or spin–orbit term.", "method": "Plane-wave PAW DFT, with a dipole correction and Gaussian smearing of 0.2 eV, extrapolated to none. r²SCAN+rVV10 relaxed the slabs at a cutoff of 570 eV with a shifted 2×2 mesh, and their energies are single points with a shifted 3×3 mesh. rev-vdW-DF2 and vdW-DF2 each relaxed the lowest structure and its references again, with no search of its own (so a looser form may be lower in it) and with the slab scaled to its own lattice, at 510 eV (570 for vdW-DF2). The free adsorbate is in a box, at Γ with 0.01 eV of smearing. The DFT code's cutoffs are the middle of a smooth edge, and its single points have its search for lower electronic states. The slab's runs have no spin.", "slab": "The slab was cut from the bulk crystal, with 4 atomic layers. The lowest 2 are held at the bulk's places. Its cell has 64 Ru, and one adsorbate on one side, which is 0.99 per nm².", "search": "The learned potential PET-MAD with D3 and another learned potential proposed poses from 208 starts and 48 further moves. DFT took a few steps in 10 trials, and went on to relax 5. The search was for the whole molecule, and didn't look for its reactions, whose products may lie much lower. Starts were put in contact, so a barrier may lie between the gas and a structure here.", "known_errors": "Against 16 measured energies of NH₃ and small organic molecules on Cu, Ag, Au and Pt, r²SCAN+rVV10 failed our check. It missed them by 0.22 eV on average (31% of their mean), always binding too strongly, and changes between like cases by 0.22 eV (42%). The other methods' errors in the energies were 11% in rev-vdW-DF2, 34% in vdW-DF2 and 55% in RPBE (4 cases). None of those adsorbates had F. Against the RPA on its own structures, on Cu, Ru, Mo and TiN, r²SCAN+rVV10 bound molecules more strongly by 0.42 eV on average (44%, in 38 cases), and atoms and radicals by 0.45 eV (12%, in 17). rev-vdW-DF2 did so by 21% and 13%. In 70 random cases, two searches that were at least as thorough as this one differed by over 0.05 eV in five (by up to 1.2 eV, or about 50%), and in a sixth only one of them found a minimum with the molecule whole. So a lower structure is missed in a few per cent or more. In 25 cases, 1.3 to 2 times the area moved the energy by 0.02 eV on average (1%), and 0.19 at most. On ten metallic faces two more held layers moved CO's and O's energies by 0.06 eV on average (2%), and by 0.13 at most.", "adsorption_energy_eV": {"r²SCAN+rVV10": -0.63, "rev-vdW-DF2": -0.51, "vdW-DF2": null}, "why_null": {"vdW-DF2": "It didn't keep this form in that functional. It is split into N (bonded to the surface's Ru) and 3 × F (bonded to the surface's Ru). Within the adsorbate 3 F–N bonds opened."}, "agreement": "The 2 functionals agree on the sign. They span 0.12 eV, or 19% of r²SCAN+rVV10's value.", "lower_product_from_another_start": {"about": "So in r²SCAN+rVV10 the whole adsorbate is at best metastable. The barrier to this wasn't calculated and may be high, and other products may lie lower.", "binding": "It is split into N (bonded to the surface's Ru) and 3 × F (bonded to the surface's Ru). Within the adsorbate 3 F–N bonds opened.", "energy_from_the_same_zero_eV": {"r²SCAN+rVV10": -7.22, "rev-vdW-DF2": -6.56, "vdW-DF2": -7.25}}, "log10_of_the_desorption_rate_per_s": {"about": "Only an estimate, which takes the binding energy for the barrier. Its prefactor of 1e16 per second is assumed, and could be off by two or three powers of ten. Each 0.1 eV of error in the energy is about another, and r²SCAN+rVV10 mostly binds too strongly, so the true rate is probably higher, and may lie outside the range. A reaction may come first.", "150 °C": {"r²SCAN+rVV10": 8, "range_over_the_functionals": [8, 10]}, "300 °C": {"r²SCAN+rVV10": 10, "range_over_the_functionals": [10, 12]}}, "in_r²SCAN+rVV10": {"geometry": {"about": "A bond here is a distance within 0.4 Å of the sum of two covalent radii, or 0.3 Å with H.", "binding": "Its N is bonded to 1 Ru of the surface.", "bonds_to_the_surface": {"adsorbate N (which had bonds to 3 F) to surface Ru": {"ang": [2.04], "bond_index_ICOBI": [0.5]}}, "height_of_its_lowest_N_over_the_outermost_Ru_ang": 2.16, "its_most_changed_bonds_free_and_adsorbed_ang": {"F–N": [[1.381, 1.413], [1.381, 1.413], [1.381, 1.412]]}, "angles_free_and_adsorbed_deg": {"at its bonded N": [[101.6, 101.6, 101.6], [99.7, 99.8, 99.8]]}, "largest_move_in_the_slab_but_for_H_ang": {"Ru": 0.11}, "shortest_distance_to_its_periodic_images_ang": 8.64}, "parts_of_the_energy_eV": {"straining_the_slab": 0.12, "straining_the_adsorbate": 0.06, "joining_the_two_in_those_shapes": -0.81}, "rVV10's_term_within_the_whole_eV": -0.28, "bader_charges_e": {"net_on_the_adsorbate's_atoms": -0.22, "at_its_closest_bonds_before_and_after": {"adsorbate N (which had bonds to 3 F)": [0.88, 0.66], "surface Ru": [-0.06, 0.08]}}, "dipole_of_the_free_adsorbate_debye": 0.22, "work_function_clean_and_covered_eV": [5.15, 5.03], "d_band_centre_of_the_clean_site_from_the_fermi_level_eV": {"Ru": -1.59}, "vibrations": {"about": "Harmonic and unscaled. The slab is fixed. Modes against the surface are rough, and those under 100 cm⁻¹ aren't listed.", "free_per_cm": [1048, 856, 853, 647, 484, 484], "adsorbed_per_cm": [699, 612, 600, 597, 445, 443, 223, 222, 146], "change_of_zero_point_energy_on_adsorption_eV": -0.02}, "other_relaxed_structures": [{"binding": "No atom of it is within bonding distance of the surface, and it has no ordinary hydrogen bond.", "energy_from_the_same_zero_eV": -0.24}], "structure": {"about": "In Å, from the slab's nearest atom, with z along the outward normal.", "cell_ang": [[10.788, 0.0, 0.0], [-5.394, 9.343, 0.0], [0.0, 0.0, 23.0]], "adsorbate": ["N 0.00 -0.01 2.04", "F -0.09 1.23 2.71", "F -1.02 -0.72 2.71", "F 1.13 -0.54 2.70"], "nearest_atoms_of_the_slab": ["Ru 0.00 0.00 0.00", "Ru 2.72 0.01 -0.12", "Ru -1.36 -2.36 -0.12", "Ru -1.36 2.35 -0.12", "Ru 1.36 -2.36 -0.12", "Ru -2.72 0.00 -0.12", "Ru 1.37 2.36 -0.12", "Ru 4.04 -2.33 -0.12", "Ru -4.04 -2.33 -0.12", "Ru 0.00 4.67 -0.12"]}}, "as_the_other_functionals_relaxed_it": {"rev-vdW-DF2": {"lattice_longer_by_percent": 0.5, "bond_from_its_N_to_Ru_ang": 1.96}}, "orbital_levels_from_the_vacuum_eV": {"about": "An empty level within 1.2 eV of the vacuum is left out.", "r²SCAN+rVV10": {"free_adsorbate": {"highest_filled": -9.03}}}, "runs_below": "They are those on the slab with its adsorbate, and any that ran out of memory. The references' had like inputs, and are left out with their warnings. The first steps were stopped after six on purpose, which the DFT code can call a failure.", "run_times": ["relaxations with a learned potential, and not DFT (68 atoms): 12 s on one shared H100.", "search for poses with the learned potential PET-MAD-S 1.6.0 and D3 (68 atoms): 479 s on 16 vCPUs (Intel Xeon).", "r²SCAN+rVV10 first steps from several poses in the DFT code, 3 runs (68 atoms): 466 to 775 s each on 8 vCPUs (AMD EPYC, Intel Xeon).", "r²SCAN+rVV10 relaxation, 3 runs (68 atoms): 78 to 358 s each on 8 vCPUs (AMD EPYC).", "r²SCAN+rVV10 forces at displaced structures, for vibrations, in the DFT code (68 atoms): 1,687 s on 8 vCPUs (AMD EPYC).", "r²SCAN+rVV10 single point, 4 runs (68 atoms): 361 to 797 s each on 8 vCPUs (AMD EPYC).", "rev-vdW-DF2 relaxation, 2 runs (68 atoms): 104 to 132 s each on 8 vCPUs (AMD EPYC).", "rev-vdW-DF2 single point, 2 runs (68 atoms): 81 to 91 s each on 8 vCPUs (AMD EPYC).", "vdW-DF2 relaxation, 2 runs (68 atoms): 516 to 647 s each on 8 vCPUs (AMD EPYC, Intel Xeon).", "vdW-DF2 single point, 2 runs (68 atoms): 143 to 149 s each on 8 vCPUs (AMD EPYC)."]}